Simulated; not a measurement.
{"title": "The resistivity that dilute Ge adds to MoSi2", "method": "Plane-wave PAW DFT in our DFT code, at 570 eV with a Fermi–Dirac smearing of 0.1 eV. In a small cell of 81 sites, r²SCAN relaxed each defect from one or more shaken starts with no symmetry, and the lowest end was searched for lower electronic and magnetic states in each functional but LAK, which is run without spin, and only where r²SCAN finds no moment. A moment that gains under 0.01 eV is dropped. That form, and up to two within 0.2 eV of it, were then relaxed with their symmetry held in a large cell of 225 sites at the crystal's own lattice, which chose between them. The resistivity is that of a lone defect in the infinite metal, to all orders in the large cell's self-consistent potential (on 4×4×4 k-points), and is averaged over its equivalent sites and orientations. One at.% is one defect for each 100 of the crystal's atoms. PBEsol, RPBE and LAK take the same structure, scaled to their own volume of the crystal. It's the cold, dilute limit, with no phonons, clusters or Kondo effect, and with no spin–orbit coupling unless that is named.", "our tests": "In our r²SCAN tests on about ten symmetric defects in six good metals, a denser mesh or a smearing of 0.04 eV changed the resistivity by at most 2%, and a cell of half the size by at most 4% (or 5% for one very weak scatterer). On 28 impurities' places, about twice as many fresh starts of the same kinds found nothing lower by more than about 0.01 eV, but other kinds of start often did. The functionals' spread is no bound on the error. Where H, B, C, N, O, F, P, S, Cl or Ar stands for a host atom, it was also searched from farther off that site. That found a lower form or pair at about one site in five, as their records say. Other guests had that search only in a few roomy hosts. About 600 of the searched sites also had a wider search in VASP, which led to a still lower form or pair at about 4% of them, so some of the rest probably have one too.", "lab check": "This method passed its lab check on elemental metals. The main method differed from the measured residual resistivities of 67 solutes and vacancies, in 12 elemental metals, by 30% on average, where our limit for passing is 35%. The 6 vacancies were off by a factor of 1.6 on average (5 too high), and the 12 solutes in cobalt by a factor of 1.6 on average (11 too low). The worst was a magnetic solute, too low by a factor of 4.9 in r²SCAN, but within a quarter in three other functionals. The main method differed from 6 less certain values, among them Ru's only two, by a factor of 2.3 on average. We found no measurement for Rh, Ir or a compound.", "host": {"formula": "MoSi2", "structure": "C11b", "space group": "I4/mmm (139)", "a, b and c in r²SCAN, Å": [3.202, 3.202, 7.819]}, "defects": [{"defect": "Ge on the Mo site", "the added resistivity in the dilute limit, in µΩ·cm per at.%, as a mean over directions": {"r²SCAN": 306.0, "PBEsol": 320.0, "RPBE": 428.0, "LAK": 383.0}, "the methods' range, as % of their mean": 34, "that resistivity along each axis, in r²SCAN": {"a": 395.0, "c": 126.0}, "that resistivity from the small cell, in r²SCAN": {"relaxed": 464.0, "with the host's atoms left on their sites": 222.0}, "the relaxed defect, in r²SCAN": {"nearest atoms' distances from it, Å (and those of their sites in the perfect crystal)": ["2 Si at 2.70 (2.62)", "8 Si at 2.72 (2.60)", "4 Mo at 3.20 (3.20)"], "largest move of a host atom, Å": 0.13, "swelling of the crystal at a fixed number of sites, Å³, from the stress": 7.2, "Bader charge, e": -0.05, "host atoms' median Bader charges, e": {"Mo": 0.15, "Si": -0.08}}, "search": {"starts": 1}, "doubts": ["Some of these results are doubtful; see the notes after them."], "notes_on_the_results": {"doubts": ["Defects add very much in this crystal, as they do in semimetals. The value is only the slope at vanishing concentration, with the pure, cold crystal's Fermi level. A whole at.% would shift and blur the bands, and may add far less, as it may at room temperature.", "The small cell's value is 52% higher, so the large one's may not have converged.", "Its r²SCAN energy of formation is about 0.4 eV lower than in the small cell, and so may not have converged.", "In r²SCAN, PBEsol, RPBE and LAK the program warns that the defect's disturbance fills the supercell."]}}, {"defect": "Ge on the Si site", "the added resistivity in the dilute limit, in µΩ·cm per at.%, as a mean over directions": {"r²SCAN": 0.153, "PBEsol": 0.163, "RPBE": 0.151, "LAK": 0.146}, "the methods' range, as % of their mean": 11, "that resistivity along each axis, in r²SCAN": {"a": 0.102, "c": 0.254}, "that resistivity from the small cell, in r²SCAN": {"relaxed": 0.112, "with the host's atoms left on their sites": 0.03}, "the relaxed defect, in r²SCAN": {"nearest atoms' distances from it, Å (and those of their sites in the perfect crystal)": ["1 Si at 2.61 (2.59)", "5 Mo at 2.63 (2.61)", "4 Si at 2.65 (2.62)", "4 Si at 3.20 (3.20)"], "largest move of a host atom, Å": 0.03, "swelling of the crystal at a fixed number of sites, Å³, from the stress": 2.5, "Bader charge, e": -0.2, "host atoms' median Bader charges, e": {"Mo": 0.15, "Si": -0.08}}, "search": {"starts": 1}, "doubts": ["Some of these results are doubtful; see the notes after them."], "notes_on_the_results": {"doubts": ["Defects add very much in this crystal, as they do in semimetals. The value is only the slope at vanishing concentration, with the pure, cold crystal's Fermi level. A whole at.% would shift and blur the bands, and may add far less, as it may at room temperature."]}}], "where it sits": {"about": "Each place's energy over the lowest one's, in eV, with any host atom that it replaces returned to the crystal. Vibrations are left out, and this doesn't say how much dissolves. The energies depend on the host's chemical potentials, and are given at the two outer bounds, where one of its own point defects costs nothing. A compound that forms a second phase first can stop an eV or more short of either. A functional is left out if those defects lack it, or if in it they would form by themselves. A place that is lowest at both bounds is lowest at any composition, and otherwise these don't settle it.", "at the bound that is rich in Mo": {"on the Mo site": {"r²SCAN": 9.13, "PBEsol": 8.64, "RPBE": 8.15}, "on the Si site": {"r²SCAN": 0.0, "PBEsol": 0.0, "RPBE": 0.0}}, "at the bound that is rich in Si": {"on the Mo site": {"r²SCAN": 0.27, "PBEsol": 0.01, "RPBE": 0.12}, "on the Si site": {"r²SCAN": 0.0, "PBEsol": 0.0, "RPBE": 0.0}}, "halfway between those": {"on the Mo site": {"r²SCAN": 4.7, "PBEsol": 4.33, "RPBE": 4.14}, "on the Si site": {"r²SCAN": 0.0, "PBEsol": 0.0, "RPBE": 0.0}}}, "series": ["The resistivity of Ge in place of an atom in conductors for wiring (those whose own defects typically add over 60 µΩ·cm per at.%)", "The resistivity of foreign atoms on the Mo site of MoSi2", "The resistivity of foreign atoms on the Si site of MoSi2"], "structures, in r²SCAN": {"crystal": {"primitive vectors, Å": [[0.0, -3.2017, 0.0], [-3.2017, 0.0, 0.0], [1.6009, -1.6009, -3.9094]], "atoms, Å": ["Mo 0 0 0", "Si -1.6009 -1.6009 -1.288", "Si 0 -3.2017 -2.6215"], "supercell, in primitive vectors": [[0, 5, 0], [-5, 0, 0], [-4, 4, 3]]}, "Ge on the Mo site": {"place in the crystal, Å": [0.0, 0.0, 0.0], "nearest atoms, from there": ["Ge 0 0 0", "Si 0 0 2.698", "Si 0 0 -2.698", "Si 1.694 1.694 1.298", "Si -1.694 1.694 1.298", "Si 1.694 -1.694 1.298", "Si -1.694 -1.694 1.298", "Si -1.694 1.694 -1.298", "Si 1.694 1.694 -1.298", "Si -1.694 -1.694 -1.298", "Si 1.694 -1.694 -1.298", "Mo 0 -3.198 0", "Mo 0 3.198 0", "Mo -3.198 0 0", "Mo 3.198 0 0", "Si 0 3.216 2.613", "Si -3.216 0 2.613", "Si 3.216 0 2.613", "Si 0 -3.216 2.613", "Si 0 3.216 -2.613", "Si -3.216 0 -2.613", "Si 3.216 0 -2.613", "Si 0 -3.216 -2.613"]}, "Ge on the Si site": {"place in the crystal, Å": [-1.601, -1.601, -1.288], "nearest atoms, from there": ["Ge 0 0 -0.015", "Si 0 0 2.597", "Mo 1.613 -1.613 1.298", "Mo -1.613 -1.613 1.298", "Mo 1.613 1.613 1.298", "Mo -1.613 1.613 1.298", "Mo 0 0 -2.646", "Si 1.621 1.621 -1.346", "Si -1.621 1.621 -1.346", "Si 1.621 -1.621 -1.346", "Si -1.621 -1.621 -1.346", "Si 0 -3.203 0.003", "Si 0 3.203 0.003", "Si -3.203 0 0.003", "Si 3.203 0 0.003", "Si 0 3.203 2.578", "Si 3.203 0 2.578", "Si -3.203 0 2.578", "Si 0 -3.203 2.578", "Mo 0 3.203 -2.622", "Mo -3.203 0 -2.622", "Mo 3.203 0 -2.622", "Mo 0 -3.203 -2.622"]}}, "run_times": ["r²SCAN relaxation of the perfect crystal in our DFT code (3 atoms): 12 s on 8 vCPUs (AMD EPYC).", "r²SCAN relaxations from several starts, without symmetry, in our DFT code, 2 runs (81 atoms): 528 to 659 s each on 16 vCPUs (AMD EPYC).", "r²SCAN search for lower electronic states in our DFT code, 2 runs (81 atoms): 455 to 480 s each on 16 vCPUs (AMD EPYC).", "PBEsol stresses of the perfect crystal, for its volume, in our DFT code (3 atoms): 15 s on 8 vCPUs (AMD EPYC).", "PBEsol search for lower electronic states in our DFT code, 2 runs (81 atoms): 144 to 188 s each on 16 vCPUs (AMD EPYC).", "RPBE stresses of the perfect crystal, for its volume, in our DFT code (3 atoms): 17 s on 8 vCPUs (AMD EPYC).", "RPBE search for lower electronic states in our DFT code, 2 runs (81 atoms): 153 to 188 s each on 16 vCPUs (AMD EPYC).", "r²SCAN relaxation in our DFT code, 2 runs (225 atoms): 148 to 159 s each on 16 vCPUs (AMD EPYC).", "r²SCAN residual resistivity in our DFT code, 6 runs (81 to 225 atoms): 58 to 508 s each on 16 vCPUs (AMD EPYC, Intel Xeon).", "PBEsol residual resistivity in our DFT code, 2 runs (225 atoms): 198 to 1,004 s each on 16 vCPUs (AMD EPYC, Intel Xeon).", "RPBE residual resistivity in our DFT code, 2 runs (225 atoms): 311 to 382 s each on 16 vCPUs (AMD EPYC).", "LAK stresses of the perfect crystal, for its volume, in our DFT code (3 atoms): 19 s on 8 vCPUs (AMD EPYC).", "LAK residual resistivity in our DFT code, 2 runs (225 atoms): 330 to 396 s each on 16 vCPUs (AMD EPYC).", "r²SCAN single point on the perfect supercell in our DFT code, 2 runs (81 to 225 atoms): 13 to 53 s each on 16 vCPUs (AMD EPYC).", "PBEsol single point on the perfect supercell in our DFT code (225 atoms): 41 s on 16 vCPUs (AMD EPYC).", "RPBE single point on the perfect supercell in our DFT code (225 atoms): 43 s on 16 vCPUs (AMD EPYC).", "r²SCAN stresses of the perfect crystal, for its volume, in our DFT code (3 atoms): 15 s on 8 vCPUs (AMD EPYC)."]}